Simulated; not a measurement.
{"step": "MoH2(EtCp)2* → MoH2(cyclo[C(CH2CH2)CHCHCHCH])(EtCp)* + H*", "covered_by": "CO*, 16 in the cell, or 9.1 a nm²", "abbreviations": {"EtCp": "ethylcyclopentadienyl, C7H9"}, "face": "Mo(110)", "about": "Part of a network of reactions for the thermal atomic layer deposition of Mo on itself. The slab was cut from the crystal at rev-vdW-DF2's lattice (a = 3.149 Å), and is 6.7 Å thick, with its lowest 50% of atoms held. In rev-vdW-DF2's tests of this slab with Cl, CO and an adatom, a finer k-mesh than the energies' moved an energy of adsorption by up to 0.03 eV (1.5%), a wider cell (where the site was the same) by 0.02 eV (0.8%), and more held layers by 0.02 eV (0.9%), where the percentages are of those energies' mean size. ", "method": "Plane-wave PAW DFT in our DFT code. rev-vdW-DF2 made the structures and vibrations, from starts that learned potentials proposed, and r²SCAN+rVV10, optB88-vdW and RPBE are single points on those structures. optB88-vdW is close kin to rev-vdW-DF2, so their agreement shows little. RPBE has no dispersion, so it binds large fragments too weakly, to the slab and to each other. A star marks what is adsorbed. Energies are electronic, with no zero-point energy unless they say so. PET-MAD ran with D3 dispersion. The slab is Mo100, with its lowest 50 atoms held, in a cell of 1.75 nm² by 27.5 Å, with a dipole correction. Its k-mesh is 2×2 shifted for structures and 3×3 for energies, which are extrapolated from a Gaussian smearing of 0.2 eV. Each energy had a search for lower electronic states. rev-vdW-DF2's also tested for a magnet, and the other methods have spin only where it found one. In a bond or a structure the slab's atoms are marked (s) and the layer's (l), and z is from the slab's highest atom under the layer alone. Atoms count as bonded within 1.22 times the sum of their covalent radii plus 0.1 Å, and hollows of different stacking aren't told apart. Wavenumbers are with the slab held still, so by the reduced mass the stretch of a bond to one of its atoms is too low, by up to about half where that atom is much the lighter. The layer is held still too, so the stretch of a heavy atom's bond to one of its light atoms can be several times too low. The layer's copies are spectators, and whatever the equation names is added to them. Every structure has that same count, which stay whole on the slab but are arranged anew, and its energy is taken against the layer alone, as its own search arranged it, which needn't be the lowest way. What is added can squeeze the spectators into the rest of a small cell, which can cost more than on a wide face at this coverage. Only a metal atom that is added, bare or in a complex, may bond to spectators, and not if one of its ligands is their like. Any other bond to one counts as another species, and so as another step. Whether such a layer would form, or last at a process's temperature, isn't tested here. Each reactant and product is at its lowest found, in a cell of its own with the whole layer. But MoH2(EtCp)2* was sought by landing the free molecule, so a lower form may lie behind a barrier. A path may pass through such a form, and the values still count from the given one.", "the_layer_alone_in_rev-vdW-DF2": {"copies_by_their_bonds": {"C to 1 Mo": 5, "C to 3 Mo": 4, "C to 2 Mo": 3, "C to 2 Mo; O to 1 Mo": 2, "C to 3 Mo; O to 1 Mo": 1, "C to 4 Mo; O to 2 Mo": 1}}, "search": "The learned potential PET-MAD began 18 scans and 40 guesses with the bonds half made, tried tops in 112 further arrangements of the spectators, and refined the lowest. Another search began from a low pose of MoH2(EtCp)2* that DFT had relaxed, and DFT also tried pulling that apart. DFT tried only the lowest few paths, and a lower one may exist. Moves between sites, of the spectators too, are taken to be faster than the step.", "known_errors": ["Against 15 barriers of small molecules on Ru, Rh, Ir and NiAl, derived from measurements (three are those of functionals that match molecular beams, one of them RPBE), the mean absolute error was 0.41 eV (46% of the mean size) in rev-vdW-DF2, 0.50 (55%) in r²SCAN+rVV10, 0.35 (39%) in optB88-vdW and 0.16 (18%) in RPBE. On average rev-vdW-DF2 put the 7 from the gas 0.56 eV (77%) too low, the 5 splittings on the surface 0.29 eV (31%) too low and the 3 recombinations 0.28 eV (22%) too high. In rev-vdW-DF2, 29 differences between them of over 0.2 eV (0.87 on average) were 58% off, and 86% had the right sign. So rev-vdW-DF2 missed our pass mark (0.2 eV and 25%, with differences under 50% off and 85% right in sign). RPBE met it. Trends between faces are barely tested. No measured case had a halogen, a precursor or a large ligand, or was on Mo or a silicide.", "In all 26 whole reactions that were checked against tabulated enthalpies (of metal halides, carbonyls and RuO₄), all four methods put the way from the gaseous precursor to the film too far uphill, by a mean 1.6 to 1.9 eV a molecule (47% to 57% of the mean size). Their spread doesn't show this error, and how it's shared among the steps is unknown.", "That check is of clean faces. Among spectators only two values were checked, water's binding among O on Ru and CO's barrier to burning among O on Rh (with 0.44 of a layer, against the measured 0.5), and the mean absolute error was 0.18 eV (20% of the mean size) in rev-vdW-DF2, 0.33 (37%) in r²SCAN+rVV10, 0.18 (21%) in optB88-vdW and 0.27 (30%) in RPBE. These are too few for a pass.", "A lower arrangement may exist. A fragment that is no step's reactant has seldom had such a start.", "Of 161 random states and tops on covered faces, a search twice as long from another seed found one lower by over 0.1 eV for 29 (18%), by 1.12 eV at most, and only a higher one for 25. It found one for 1 of the 2 that had none.", "In 14 random cases with no spin in the narrower cells, VASP's r²SCAN+rVV10 gave the saddles' heights over their two ends within 0.008 eV of this program's on average (1.0% of their mean size), and 0.04 eV at worst."], "outcome": "The top is a saddle that was converged on DFT's forces, with a negative curvature along its mode. DFT relaxations from its two sides gave the structures before and after it. Those could stop at 0.05 eV/Å, so either may be a shelf and no true minimum.", "top_above_the_reactants_eV": {"covered": {"rev-vdW-DF2": 2.61, "r²SCAN+rVV10": 2.75, "optB88-vdW": 2.9, "RPBE": 3.46, "range": "0.85 eV, 29% of their mean size (0.29 eV without RPBE)"}, "clean": {"rev-vdW-DF2": 0.7, "r²SCAN+rVV10": 0.72, "optB88-vdW": 0.79, "RPBE": 1.02}}, "top_above_the_free_molecule_eV": {"covered": {"rev-vdW-DF2": -0.74, "r²SCAN+rVV10": -1.05, "optB88-vdW": -0.34, "RPBE": 4.34, "range": "5.39 eV, 333% of their mean size (0.71 eV without RPBE)", "signs": "differ, but only by RPBE's"}, "clean": {"rev-vdW-DF2": -4.07, "r²SCAN+rVV10": -4.5, "optB88-vdW": -3.8, "RPBE": -1.16}}, "rise_of_the_top_from_the_clean_face_eV": {"rev-vdW-DF2": 3.33, "r²SCAN+rVV10": 3.45, "optB88-vdW": 3.46, "RPBE": 5.5, "range": "2.17 eV, 55% of their mean size (0.13 eV without RPBE)", "signs": "agree"}, "entrance": "PET-MAD pressed the molecule through the layer onto the slab and lifted it off in several ways, and DFT relaxed only the highest point of the lowest one or two, with the height of its centre held and springs that keep its bonds from stretching far, which can raise it. A point whose layer then moved by over 0.8 Å is passed over, so the easiest way in may be lower. It lay 4.5 Å from the slab, and at -0.82 eV against the free molecule in rev-vdW-DF2. So no clear barrier over the gas was seen, but the potential may hide one further in. The layer moved by up to 0.4 Å in that relaxation, so a point further in may lie higher.", "rates": {"about": "By transition-state theory, at kT/h over the highest in free energy of the top and the two sides, with no tunnelling, diffusion or count of equivalent paths. Where two fragments meet, a constant is per site, and is to be multiplied by both coverages. The adsorbate's atoms vibrate harmonically on a rigid slab, with imaginary modes and those under 50 cm⁻¹ raised to that, which understates the entropy of what is loosely bound. They leave out the layer's own vibrations and the entropy of its arrangements. The products apart have no energy here, so no rise to them is counted.", "°C": [200, 300, 400], "forward": {"rev-vdW-DF2_zero_point_change_to_the_top_eV": -0.08, "rev-vdW-DF2_prefactor_over_the_top_at_300_°C_per_s": "4.4e+11", "log10_rate_constant_per_s": {"rev-vdW-DF2": [-15.3, -10.7, -7.4], "r²SCAN+rVV10": [-16.8, -11.9, -8.4], "optB88-vdW": [-18.4, -13.2, -9.5], "RPBE": [-24.4, -18.1, -13.7], "range": [9.1, 7.4, 6.3], "range_without_RPBE": [3.1, 2.5, 2.1]}}, "from_the_gas": {"about": "Of an ideal gas that is trapped at every collision, and then either leaves or takes this step, on 15 sites a nm². It assumes a free way to where the path begins, which may be a ready hole in the layer, so the real chance may be orders of magnitude lower.", "collisions_per_site_and_s_at_10_Pa": [4800.0, 4400.0, 4000.0], "log10_chance_per_collision_if_the_way_in_is_free": {"rev-vdW-DF2": [-0.2, -1.2, -2.1], "r²SCAN+rVV10": [0.0, 0.0, -0.2], "optB88-vdW": [-3.9, -4.6, -5.1], "RPBE": [-53.8, -45.8, -40.1], "range": [53.8, 45.8, 39.9], "range_without_RPBE": [3.9, 4.6, 4.9]}}}, "in_rev-vdW-DF2": {"apart": {"MoH2(EtCp)2*": "Mo to 3 Mo; C to 1 Mo; C to 2 Mo (×4); H to 1 Mo (×2); Mo to a spectator's C"}, "along_the_path": {"before": {"eV_against_the_top_on_the_structures_mesh": -1.26, "parting_C2–H5_Å": 1.1, "bonded": "Mo to 3 Mo; C to 1 Mo; C to 2 Mo (×4); H to 2 Mo; H to 1 Mo; Mo to a spectator's C"}, "top": {"eV_against_the_top_on_the_structures_mesh": 0.0, "parting_C2–H5_Å": 1.64, "bonded": "Mo to 3 Mo; C to 1 Mo (×2); H to 3 Mo; C to 2 Mo (×4); H to 2 Mo; H to 1 Mo; Mo to a spectator's C"}, "after": {"eV_against_the_top_on_the_structures_mesh": -0.07, "parting_C2–H5_Å": 1.99, "bonded": "Mo to 3 Mo; C to 1 Mo (×2); H to 3 Mo; C to 2 Mo (×4); H to 2 Mo; H to 1 Mo; Mo to a spectator's C"}}, "at_the_top": {"bonds_to_the_slab_Å": {"Mo1–Mo(s)": [2.7, 3.08, 3.2], "C2–Mo(s)": [2.61], "H5–Mo(s)": [1.83, 2.02, 2.09], "C9–Mo(s)": [2.31], "C10–Mo(s)": [2.44, 2.55], "C12–Mo(s)": [2.31, 2.57], "C14–Mo(s)": [2.38, 2.39], "C16–Mo(s)": [2.44, 2.51], "H34–Mo(s)": [1.94, 2.1], "H35–Mo(s)": [1.91]}, "own_bonds_Å": {"C2–C6": 1.51, "C6–C9": 1.5, "C9–C10": 1.43, "Mo1–C12": 2.6, "C10–C12": 1.48, "Mo1–H13": 2.11, "C12–C14": 1.52, "C9–C16": 1.43, "C14–C16": 1.47, "C18–C22": 1.54, "Mo1–C25": 2.39, "C22–C25": 1.5, "Mo1–C26": 2.3, "C25–C26": 1.43, "Mo1–C28": 2.3, "C26–C28": 1.43, "Mo1–C30": 2.36, "C28–C30": 1.43, "Mo1–C32": 2.4, "C25–C32": 1.43, "C30–C32": 1.43, "Mo1–H34": 1.87, "Mo1–H35": 1.8}, "bader_charge_e": -0.5, "bader_charges_e": {"Mo1": 1.25, "C2": -0.17, "C6": 0.06, "C9": -0.14, "C10": -0.23, "C12": -0.35, "C14": -0.27, "C16": -0.22, "C18": 0.03, "C22": 0.08, "C25": -0.09, "C26": -0.13, "C28": -0.12, "C30": -0.12, "C32": -0.14}, "work_function_eV": {"the_layer_alone": 6.41, "with_it": 5.17}, "wavenumbers_cm-1": "732i 50 68 78 99 108 146 167 182 211 215 223 228 240 246 248 256 306 325 342 347 366 369 444 456 528 558 584 601 640 650 663 720 732 745 773 804 811 822 827 845 855 882 901 906 920 938 942 955 967 977 1015 1016 1029 1032 1037 1045 1058 1063 1083 1087 1095 1160 1178 1187 1202 1206 1224 1244 1256 1278 1287 1300 1301 1356 1358 1359 1372 1390 1405 1423 1430 1431 1447 1452 1473 1474 1549 2754 2881 2946 2987 3006 3026 3036 3061 3080 3096 3110 3127 3130 3142 3144 3149 3175", "to_the_nearest_spectators_Å": ["Mo1–C(l) 1.96", "H3–O(l) 2.08", "H11–O(l) 2.13"], "structure_Å": "Mo1 0.00 0.00 2.29; C2 -0.75 -7.05 2.45; H3 -1.56 -7.64 2.89; H4 0.18 -7.60 2.57; H5 -0.40 -6.39 0.99; C6 -0.71 -5.66 3.03; H7 -0.22 -5.73 4.02; H8 -1.73 -5.29 3.22; C9 0.05 -4.64 2.24; C10 -0.32 -3.28 2.05; H11 -1.24 -2.90 2.50; C12 0.88 -2.42 1.93; H13 1.12 -1.73 2.77; C14 2.05 -3.39 1.87; H15 2.92 -3.15 2.47; C16 1.47 -4.73 2.01; H17 2.02 -5.54 2.49; C18 2.40 1.87 6.01; H19 1.79 2.78 5.98; H20 2.05 1.24 6.84; H21 3.44 2.16 6.21; C22 2.33 1.11 4.67; H23 2.70 1.76 3.87; H24 2.98 0.23 4.69; C25 0.92 0.69 4.38; C26 -0.14 1.56 3.98; H27 -0.04 2.62 3.75; C28 -1.37 0.82 3.95; H29 -2.34 1.22 3.71; C30 -1.07 -0.53 4.33; H31 -1.79 -1.34 4.42; C32 0.33 -0.59 4.59; H33 0.88 -1.48 4.91; H34 -1.37 -0.89 1.38; H35 1.62 0.50 1.67; Mo(s) -1.76 0.42 -0.20; Mo(s) -0.76 -2.07 -0.02; Mo(s) 1.00 0.64 -0.13; Mo(s) -1.74 -7.19 0.04; Mo(s) 1.02 -7.23 -0.18; Mo(s) 0.06 -4.64 -0.07; Mo(s) 1.88 -2.06 -0.11; Mo(s) 2.77 -4.60 -0.05; C(l) -0.64 1.56 1.28; O(l) -2.39 -9.53 2.66; O(l) -3.23 -3.64 2.75"}}, "notes": ["In RPBE the reactant lies above the free molecule at this structure, so barriers and rates from that state mean little there."], "doubts": ["Some of these results are doubtful; see the notes after them."], "notes_on_the_results": {"doubts": ["MoH2(EtCp)2* has a ring that lies on the surface, and holds its Mo by only one carbon, so it's well on the way to splitting.", "In rev-vdW-DF2 1 of 6 starts of MoH2(EtCp)2* didn't stay as they were. The lowest of those became MoH2(EtCp)* + (EtCp)*, 1.03 eV above the given state, which may be short-lived.", "MoH2(EtCp)2* on the clean face has a ring that lies on the slab, and holds its Mo by only one carbon, so it's well on the way to splitting.", "On PET-MAD 36 of 112 starts of MoH2(EtCp)2* on the clean face broke up, so it may split as it lands. Its state is only the lowest that stayed whole."]}, "run_times": ["a search for a fragment's layers with the learned potential PET-MAD (166 atoms): 9,360 s on 16 vCPUs (AMD EPYC).", "anneals by molecular dynamics, and relaxations with a learned potential, and not DFT (132 atoms): 78 s on one shared H100.", "relaxations with a learned potential, and not DFT (132 atoms): 2 s on one shared H100.", "rev-vdW-DF2 relaxation of a slab in our DFT code, 4 runs (132 atoms): 332 to 587 s each on 16 vCPUs (AMD EPYC, Intel Xeon).", "rev-vdW-DF2 single point on a slab in our DFT code, with a search for lower electronic states, 2 runs (132 atoms): 164 to 453 s each on 16 vCPUs (AMD EPYC, Intel Xeon).", "a search for a fragment's poses with the learned potential PET-MAD (135 atoms): 2,221 s on 16 vCPUs (Intel Xeon).", "a search for a step's saddles with the learned potential PET-MAD, 3 runs (135 to 167 atoms): 1,180 to 5,470 s each on 16 vCPUs (Intel Xeon).", "a search for a fragment's poses among spectators with the learned potential PET-MAD (167 atoms): 2,790 s on 16 vCPUs (AMD EPYC).", "rev-vdW-DF2 search for a saddle and its ends in our DFT code, with the learned potential PET-MAD choosing the steps, 3 runs (167 atoms): 3,344 to 10,832 s each on 16 vCPUs (Intel Xeon).", "a run of our DFT code that needed more memory, 2 runs (132 to 167 atoms): 203 to 664 s each on 16 vCPUs (AMD EPYC, Intel Xeon).", "rev-vdW-DF2 single point on a slab in our DFT code, with a search for lower electronic states, 2 runs (132 to 167 atoms): 453 to 1,333 s each on 32 vCPUs (AMD EPYC, Intel Xeon).", "r²SCAN+rVV10 single point on a slab in our DFT code, with a search for lower electronic states, 2 runs (132 to 167 atoms): 353 to 412 s each on 16 vCPUs (AMD EPYC).", "optB88-vdW single point on a slab in our DFT code, with a search for lower electronic states, 2 runs (132 to 167 atoms): 203 to 269 s each on 16 vCPUs (Intel Xeon).", "RPBE single point on a slab in our DFT code, with a search for lower electronic states, 2 runs (132 to 167 atoms): 136 to 350 s each on 16 vCPUs (AMD EPYC, Intel Xeon).", "rev-vdW-DF2 force constants of an adsorbate by finite differences in our DFT code, 6 runs (167 atoms): 2,096 to 3,431 s each on 16 vCPUs (AMD EPYC, Intel Xeon)."]}